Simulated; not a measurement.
{"molecule": "WCl5(SMe)", "what": "The cross section and rate for the ionisation of pentachloro(methanethiolato)tungsten by electrons, with its polarisability, in the gas", "formula": "CH3Cl5SW", "ligands": {"SMe": "methanethiolato"}, "about": "Each species is calculated as one molecule in vacuum, in its lowest form found. Molecules are chosen to fill series, and some have never been made.", "series": ["The ions of WCl5X, in the gas"], "method": {"structure": "The lowest form found of the neutral, a singlet, from starts that the learned potential OrbMol-v2 proposed. It was relaxed in ωB97X-D3(BJ), in PySCF.", "cross_section": "The binary-encounter-Bethe (BEB) model of Kim and Rudd (Phys. Rev. A 50, 3954), a formula with no fitted constant, on the binding and kinetic energies of Hartree–Fock orbitals from PySCF 2.15.1. Those are in def2-TZVP. The level with the largest share (95%) of the orbital that ωB97X-D3(BJ)'s ion lacks is moved to ωB97M-V's vertical ionisation energy, as is any that lies above that, and the others keep Hartree–Fock's energies, which are often too deep. The rates depend strongly on those levels, so they're rougher than the peak. It's the total over all the ions that a collision gives, but leaves out excitation followed by autoionisation. Orbitals of like energies are listed together. Atoms beyond Ne have that basis uncontracted, and SBKJC core potentials, after Huo and Kim (Chem. Phys. Lett. 319, 576). Ionisation from those cores is left out.", "on_G₀W₀'s_levels": "The same sum, on ωB97X-D3(BJ)'s orbitals in that basis, with their binding energies from PySCF's G₀W₀ (density-fitted, by analytic continuation), and with no level moved. Each estimates a band of the photoelectron spectrum, without spin–orbit coupling, though beyond about 20 eV a real band often breaks up into satellites. Levels that DFT puts deeper than 40 eV only keep DFT's energies, and are marked so. A level's make-up is Löwdin's, in the free atoms' orbitals.", "dipole_and_polarisability": "ωB97M-V without its VV10 term, in PySCF, with all electrons in x2c-TZVPPall and diffuse functions. The polarisability is the electronic part alone, from the dipole in small static fields."}, "checks_against_measurements": ["On 1 measured peak cross section of a transition metal's compound, BEB on Hartree–Fock's levels is off by 0.30 Å² (2.0%), but that is too few to judge. BEB on G₀W₀'s levels is off by 9.7%.", "The rates, and the cross sections away from the peak, aren't checked.", "On 23 measured first photoelectron bands of transition metals' compounds (mostly closed shells), G₀W₀ is off by a mean of 0.25 eV (2.6%) and at most 0.7 eV, which passes the limit of 5% that was set beforehand. Their deeper levels aren't checked.", "On 16 measured polarisabilities (of hydrides, halides, three metallocenes and OsO4), ωB97M-V is off by a mean of 0.31 Å³ (3.6%), which passes the limit of 6% that was set beforehand, as do its trends. It had no case like this one, so this counts as unchecked."], "vertical_ionisation_energy_eV": {"ωB97M-V": 9.55, "PBE0-D3(BJ)": 9.39, "r²SCAN-D4": 9.27, "B2GP-PLYP-D3(BJ)": 9.53}, "Hartree–Fock_orbitals_[binding_eV,kinetic_eV,electrons]": [[10.5, 24.4, 2, "moved to the ionisation energy"], [11.6, 25.5, 2], [12.0, 26.1, 4], [12.3, 25.4, 2], [12.7, 25.2, 4], [13.0, 24.7, 4], [14.4, 24.7, 4], [14.8, 23.3, 2], [15.5, 23.9, 4], [15.7, 22.0, 2], [16.5, 26.8, 4], [17.1, 25.4, 4], [17.5, 24.0, 2], [24.2, 24.8, 2], [29.2, 23.1, 2], [29.7, 16.1, 6], [30.1, 15.8, 2], [31.0, 14.0, 2], [59.5, 50.6, 6], [100.2, 37.1, 2], [307.1, 435.9, 2]], "BEB_cross_section_Å²": {"10 eV": 0.0764, "12 eV": 0.467, "15 eV": 2.86, "20 eV": 8.75, "30 eV": 16.9, "50 eV": 23.6, "70 eV": 24.8, "100 eV": 24.0, "200 eV": 18.7, "500 eV": 10.8, "1000 eV": 6.52}, "its_peak": {"eV": 72, "Å²": 24.8}, "BEB_rate_coefficient_for_Maxwellian_electrons_m³_per_s": {"kT = 2 eV": {"value": 4.5e-16, "with_the_methods'_highest_and_lowest_ionisation_energies": [4.5e-16, 4.8e-16]}, "kT = 3 eV": {"value": 4.1e-15, "with_the_methods'_highest_and_lowest_ionisation_energies": [4.1e-15, 4.3e-15]}, "kT = 5 eV": {"value": 3e-14, "with_the_methods'_highest_and_lowest_ionisation_energies": [3e-14, 3.1e-14]}, "kT = 10 eV": {"value": 1.7e-13, "with_the_methods'_highest_and_lowest_ionisation_energies": [1.7e-13, 1.7e-13]}}, "on_G₀W₀'s_levels": {"G₀W₀_levels_[binding_eV,kinetic_eV,electrons,make-up]": [[9.8, 25.2, 2, "54% S 3p, 34% Cl 3p"], [10.6, 25.7, 2, "56% Cl 3p, 38% S 3p"], [10.9, 26.4, 4, "92% Cl 3p"], [11.2, 25.7, 2, "96% Cl 3p"], [11.6, 25.2, 6, "97% Cl 3p"], [11.9, 25.4, 2, "59% Cl 3p, 21% S 3p"], [13.0, 25.2, 4, "80% Cl 3p"], [13.3, 23.6, 2, "83% Cl 3p"], [13.8, 25.4, 4, "59% Cl 3p, 23% W 5d"], [14.1, 23.1, 2, "66% Cl 3p, 31% W 5d"], [14.7, 26.9, 4, "45% Cl 3p, 22% W 5d"], [15.2, 26.1, 2, "46% Cl 3p"], [15.5, 24.7, 2, "32% C 2p, 28% Cl 3p"], [15.9, 23.8, 2, "43% C 2p, 21% H 1s"], [21.0, 26.0, 2, "35% S 3s, 20% C 2s"], [24.7, 20.8, 2, "40% Cl 3s, 23% S 3s"], [24.8, 16.8, 6, "81% Cl 3s"], [25.1, 16.2, 2, "91% Cl 3s"], [25.8, 14.2, 2, "71% Cl 3s"], [53.1, 50.4, 6, "98% W 5p", "DFT's"], [89.2, 37.5, 2, "98% W 5s", "DFT's"], [281.0, 435.5, 2, "99% C 1s", "DFT's"]], "BEB_cross_section_Å²": {"10 eV": 0.0312, "12 eV": 1.02, "15 eV": 4.85, "20 eV": 12.2, "30 eV": 21.7, "50 eV": 28.6, "70 eV": 29.6, "100 eV": 28.1, "200 eV": 21.6, "500 eV": 12.3, "1000 eV": 7.38}, "its_peak": {"eV": 67, "Å²": 29.6}, "BEB_rate_coefficient_for_Maxwellian_electrons_m³_per_s": {"kT = 2 eV": 7.2e-16, "kT = 3 eV": 6.3e-15, "kT = 5 eV": 4.2e-14, "kT = 10 eV": 2.2e-13}, "agreement": "Its first level, at 9.80 eV, is 3% above ωB97M-V's vertical ionisation energy. Its peak is 19% above that on Hartree–Fock's levels, and its rate at kT = 3 eV is 52% above theirs."}, "in_ωB97M-V": {"dipole_moment_D": 3.24, "mean_polarisability_Å³": 24.6}, "atoms_in_ωB97X-D3(BJ)_Å": "W 0.000 0.000 0.000; Cl 0.748 1.391 -1.640; Cl 0.688 1.591 1.494; Cl -1.111 -1.056 1.670; Cl 1.981 -1.101 0.396; Cl -0.297 -1.652 -1.588; C -2.288 1.357 -2.115; S -2.150 0.730 -0.437; H -1.725 2.283 -2.225; H -1.900 0.605 -2.804; H -3.346 1.529 -2.306", "run_times": ["ωB97X-D3(BJ) relaxations of a neutral species, with its vibrations, and its single points in four functionals and with spin–orbit coupling, and its ions at that structure, its Hartree–Fock orbitals and its dipole in small fields, in PySCF (11 atoms): 2,917 s on 8 vCPUs (Intel Xeon).", "ωB97X-D3(BJ) single points of a neutral and its cation, with the neutral's Hartree–Fock orbitals and G0W0 levels, in PySCF (11 atoms): 367 s on 8 vCPUs (AMD EPYC)."]}